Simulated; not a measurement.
{"material": "amorphous SiO₂/largely crystalline HfO₂ with an oxide layer of 75% Gd and 25% Ra", "family": "dipole layers between amorphous silica and largely crystalline hafnia", "design": {"dopant": "Gd", "codopant": "Ra", "share": 25}, "added_cations_1e14_per_cm2": {"Gd": 5.44, "Ra": 1.81}, "method": "Learned potentials made this structure. NEP89 quenched the two films, and PET-MAD relaxed them, and then, with every mass set to 25 u, melted the middle of the stack at 5000 K, held it at 3200 K for 4.5 ps, cooled it to 1400 K in 9 ps and then to 100 K, and relaxed it. r²SCAN in VASP at 420 eV (PAW, Γ point, dipole correction) then relaxed it for up to 12 steps, towards 0.12 eV/Å. Atoms tagged 0 stayed where the potentials put them, and those tagged 2 moved as one body. A threshold shift is the vacuum step of a blank, which is the same stack with a layer of HfO₂, less this stack's. The learned potential is poor for open 4f shells, so it melted Y in place of Gd, and only the DFT relaxation tells the two apart. There Gd is trivalent, with its 4f electrons held in the core, so their levels are left out of the gap. Our DFT code has no PAW file of Eu, Gd or Yb with 4f in the core, so VASP calculated these cells. The undoped ones are our DFT code's.", "check_against_measurements": "This method missed its check: for six elements, differences between mean shifts were 0.32 V off, where 0.25 was allowed and predicting no change gives 0.44. That supports a large change's direction, and not its size. The other quantities are unchecked. Measured with Gd alone, in other stacks: about −0.35 V from a cap of unknown dose, though +0.11 V without the gate's silicon overlayer (Caraveo-Frescas et al., Applied Physics Letters, 2012). No measured shift was compared for Ra.", "limits": "There is no silicon channel, gate metal or fixed charge, and the layer was put at the interface by hand. The potentials have no explicit long-range electrostatics. PET-MAD's energies favour large dipoles more than r²SCAN's do, so it probably exaggerates differences between layers. The slab's free faces can set its gap. The melt's height is fixed by an assumed volume for each oxide, which the added thickness mostly repeats.", "note": "This is one small glass. Its step scatters from glass to glass by 0.6 to 1.2 V, depending on the layer, so only the mean of many is a prediction. A state's shares are of its weight inside VASP's PAW spheres, and another division would give other shares.", "zero_of_the_shifts": "The blank only adds HfO₂ to HfO₂, which should shift nothing, yet its vacuum step lies 0.26 ± 0.05 V from that of the stack with no layer, for an unknown cause. So the zero of these shifts is unsure by about that much, and those from the blank were mostly more negative than the measured ones.", "threshold_shift_of_all_cells_V": {"mean": -0.665, "standard_error": 0.073, "cells": 128, "mean_from_the_stack_with_no_layer": -0.4}, "r2SCAN": {"vacuum_step_hafnia_less_silica_eV": -3.044, "slab_gap_eV": 2.506, "highest_filled_state_shares": {"O": 0.8, "Si": 0.0, "Hf": 0.0, "Ra": 0.0, "Gd": 0.19}, "lowest_empty_state_shares": {"O": 0.14, "Si": 0.0, "Hf": 0.86, "Ra": 0.0, "Gd": 0.0}, "threshold_shift_V": 1.473, "largest_force_left_eV_per_angstrom": 0.218, "dopants": {"Gd": {"effective_coordination_number": 4.52, "oxygen_bond_angstrom": 2.236, "share_of_its_oxygens_on_Si": 0.46, "share_of_its_oxygens_on_Hf": 0.62}, "Ra": {"effective_coordination_number": 5.81, "oxygen_bond_angstrom": 2.771, "share_of_its_oxygens_on_Si": 0.6, "share_of_its_oxygens_on_Hf": 0.5}}, "Si_O_Si_bridges": 39, "oxygens_on_one_Si": 17, "O_O_bonds": 0}, "structure_from_the_learned_potentials": {"cell_angstrom": [10.5, 10.5, 30.0], "elements": "O Si Si O O Si Si O O Si O O O O O O Si Si O O O O O Si O O O O O Si O O Si Si Si O O O O O Si O Si O O Si O Si O O O O O O Si Si Si O Si O Si O O O O O Si Si Si O O O O O O O Hf O O Hf Hf O Hf O Hf O O Hf O O O Hf O O Hf O Hf O O Hf O O O O Hf O O O Hf Hf O O O Hf O Hf O Hf O O O Hf O Hf O Hf O O O Hf O O Hf O O Hf O Hf O O O Hf O O Ra Ra O O Gd O Gd O O Gd Gd O O Gd O O O Gd O", "tags": "0111011010010010000011001111000001011000110100110100011000110100110110001221211212112121121222211112112222122112222121112112211212111221221121221111111111111111111", "positions_angstrom": [[3.617, 1.126, 7.629], [3.904, 8.355, 12.786], [10.031, 0.802, 12.099], [4.206, 7.137, 13.786], [2.63, 7.328, 5.802], [6.781, 4.748, 11.181], [7.28, 4.934, 14.117], [6.095, 4.151, 6.039], [0.515, 1.934, 12.878], [1.507, 3.139, 6.425], [9.418, 0.23, 6.256], [1.673, 8.189, 10.149], [2.141, 4.634, 6.186], [0.182, 6.115, 6.248], [6.243, 3.351, 10.473], [10.441, 2.784, 6.092], [6.279, 2.517, 6.229], [1.749, 6.162, 6.578], [7.219, 9.412, 7.108], [8.988, 1.961, 8.179], [6.096, 4.93, 15.265], [7.465, 0.626, 10.131], [2.459, 2.173, 5.528], [8.832, 9.543, 7.208], [7.871, 6.41, 13.653], [4.635, 8.306, 11.306], [8.616, 0.699, 12.807], [8.951, 4.266, 17.5], [9.32, 8.074, 6.812], [2.61, 7.685, 8.898], [4.846, 8.746, 6.569], [6.202, 2.205, 7.828], [6.778, 5.261, 7.03], [8.809, 7.602, 13.025], [9.443, 6.507, 7.184], [9.959, 1.361, 10.559], [0.408, 2.648, 15.609], [1.699, 2.822, 8.02], [9.465, 6.393, 8.815], [7.808, 2.2, 5.778], [5.817, 0.959, 17.437], [5.926, 6.076, 10.795], [3.26, 8.761, 6.345], [0.422, 4.894, 10.49], [5.09, 1.649, 5.513], [9.194, 1.832, 6.554], [2.755, 1.86, 10.158], [0.971, 8.416, 11.587], [9.324, 9.931, 8.707], [8.327, 5.238, 10.92], [3.969, 6.852, 9.211], [2.619, 8.9, 7.823], [6.53, 4.688, 8.529], [2.221, 8.268, 12.633], [1.052, 2.909, 14.145], [3.077, 2.262, 8.656], [6.088, 8.315, 7.475], [6.265, 6.781, 6.985], [9.71, 5.863, 10.347], [4.561, 9.742, 13.34], [3.602, 1.123, 5.998], [6.62, 4.355, 12.746], [8.343, 5.433, 6.685], [1.749, 6.509, 8.186], [7.765, 8.536, 12.273], [10.075, 7.253, 11.622], [5.746, 3.326, 8.906], [8.877, 0.867, 9.41], [5.2, 7.337, 10.142], [5.972, 8.356, 9.108], [3.092, 10.142, 5.495], [4.138, 3.494, 8.756], [3.747, 7.451, 19.328], [0.28, 7.842, 22.481], [0.328, 9.593, 24.436], [9.077, 7.465, 19.446], [1.694, 9.592, 22.961], [1.578, 9.51, 20.831], [6.755, 9.568, 20.827], [6.943, 2.585, 22.98], [0.291, 7.946, 20.345], [5.532, 0.84, 22.491], [10.049, 4.486, 15.876], [4.218, 2.478, 20.431], [9.535, 4.336, 24.072], [6.459, 4.638, 18.56], [8.387, 9.589, 24.501], [0.222, 4.175, 20.313], [6.622, 7.814, 18.698], [8.054, 4.335, 22.693], [9.762, 2.258, 19.78], [6.943, 6.086, 22.979], [3.13, 9.59, 24.496], [8.389, 6.089, 24.501], [1.694, 2.591, 22.959], [8.428, 6.708, 16.706], [5.397, 7.904, 20.337], [3.118, 4.824, 12.02], [3.814, 5.716, 16.439], [6.946, 9.587, 22.975], [1.836, 0.795, 18.819], [3.996, 4.537, 18.954], [5.573, 2.585, 24.452], [5.527, 4.335, 22.493], [1.693, 6.092, 22.961], [2.809, 7.842, 22.677], [8.898, 4.8, 19.95], [8.057, 7.837, 22.688], [9.533, 7.838, 24.071], [5.424, 4.242, 20.37], [6.263, 6.076, 20.836], [5.529, 7.831, 22.493], [8.388, 2.585, 24.505], [9.535, 0.838, 24.07], [5.574, 6.084, 24.452], [2.873, 9.366, 18.806], [0.277, 4.34, 22.48], [5.449, 0.804, 20.363], [9.612, 9.828, 20.22], [1.397, 4.071, 18.673], [0.33, 2.591, 24.437], [2.887, 2.636, 18.845], [6.288, 2.477, 17.142], [4.276, 4.339, 24.074], [5.572, 9.588, 24.442], [5.056, 4.25, 16.966], [1.124, 6.08, 20.682], [2.811, 0.839, 22.675], [6.739, 2.652, 20.692], [4.276, 7.838, 24.074], [3.58, 2.898, 16.969], [1.2, 8.103, 18.541], [0.488, 0.818, 20.36], [2.807, 4.344, 22.677], [0.329, 6.089, 24.438], [8.091, 9.298, 19.016], [0.282, 0.845, 22.479], [4.277, 0.838, 24.072], [3.296, 9.045, 16.982], [1.55, 2.59, 20.869], [8.06, 0.838, 22.685], [8.048, 5.98, 18.494], [3.13, 2.59, 24.488], [3.13, 6.092, 24.493], [3.207, 0.509, 15.195], [5.784, 7.903, 15.817], [4.475, 0.891, 18.419], [8.551, 4.139, 14.65], [3.056, 5.198, 13.989], [8.924, 9.531, 17.32], [7.987, 2.813, 18.74], [0.733, 6.044, 16.452], [2.657, 2.812, 14.019], [10.091, 7.982, 16.336], [1.793, 3.455, 11.255], [5.72, 0.015, 16.191], [9.772, 8.114, 14.188], [2.382, 6.07, 18.058], [4.265, 9.7, 20.358], [6.905, 0.601, 18.713], [0.31, 9.846, 11.944], [6.828, 10.368, 11.988], [0.784, 4.513, 13.94]]}, "structure_after_r2SCAN": {"cell_angstrom": [10.5, 10.5, 30.0], "elements": "O Si Si O O Si Si O O Si O O O O O O Si Si O O O O O Si O O O O O Si O O Si Si Si O O O O O Si O Si O O Si O Si O O O O O O Si Si Si O Si O Si O O O O O Si Si Si O O O O O O O Hf O O Hf Hf O Hf O Hf O O Hf O O O Hf O O Hf O Hf O O Hf O O O O Hf O O O Hf Hf O O O Hf O Hf O Hf O O O Hf O Hf O Hf O O O Hf O O Hf O O Hf O Hf O O O Hf O O Ra Ra O O Gd O Gd O O Gd Gd O O Gd O O O Gd O", "tags": "0111011010010010000011001111000001011000110100110100011000110100110110001221211212112121121222211112112222122112222121112112211212111221221121221111111111111111111", "positions_angstrom": [[3.617, 1.126, 7.629], [3.987, 8.35, 12.757], [10.125, 0.786, 12.026], [4.269, 7.126, 13.758], [2.63, 7.328, 5.802], [6.86, 4.743, 11.126], [7.733, 4.816, 13.953], [6.095, 4.151, 6.039], [0.749, 1.755, 12.768], [1.507, 3.139, 6.425], [9.418, 0.23, 6.256], [1.731, 8.169, 10.166], [2.141, 4.634, 6.186], [0.182, 6.115, 6.248], [6.264, 3.352, 10.466], [10.441, 2.784, 6.092], [6.279, 2.517, 6.229], [1.749, 6.162, 6.578], [7.219, 9.412, 7.108], [8.988, 1.961, 8.179], [6.81, 4.762, 15.298], [7.491, 0.638, 10.151], [2.459, 2.173, 5.528], [8.832, 9.543, 7.208], [8.203, 6.352, 13.603], [4.651, 8.247, 11.281], [8.734, 0.733, 12.793], [9.596, 3.918, 17.156], [9.32, 8.074, 6.812], [2.61, 7.685, 8.898], [4.846, 8.746, 6.569], [6.202, 2.205, 7.828], [6.778, 5.261, 7.03], [9.043, 7.586, 12.927], [9.443, 6.507, 7.184], [10.004, 1.361, 10.506], [0.826, 2.566, 15.44], [1.699, 2.822, 8.02], [9.465, 6.393, 8.815], [7.808, 2.2, 5.778], [6.428, 0.613, 17.104], [6.033, 6.093, 10.768], [3.26, 8.761, 6.345], [0.541, 4.937, 10.44], [5.09, 1.649, 5.513], [9.194, 1.832, 6.554], [2.819, 1.832, 10.158], [1.053, 8.414, 11.591], [9.324, 9.931, 8.707], [8.422, 5.18, 10.879], [3.969, 6.852, 9.211], [2.619, 8.9, 7.823], [6.53, 4.688, 8.529], [2.301, 8.362, 12.655], [1.404, 2.702, 13.939], [3.077, 2.262, 8.656], [6.088, 8.315, 7.475], [6.265, 6.781, 6.985], [9.786, 5.839, 10.304], [4.745, 9.689, 13.279], [3.602, 1.123, 5.998], [6.79, 4.366, 12.715], [8.343, 5.433, 6.685], [1.749, 6.509, 8.186], [7.907, 8.529, 12.357], [10.157, 7.218, 11.562], [5.746, 3.326, 8.906], [8.892, 0.868, 9.403], [5.223, 7.308, 10.118], [5.972, 8.356, 9.108], [3.092, 10.142, 5.495], [4.138, 3.494, 8.756], [4.45, 7.094, 19.001], [0.947, 7.43, 22.142], [0.995, 9.181, 24.096], [9.743, 7.074, 19.125], [2.361, 9.18, 22.622], [2.25, 9.115, 20.516], [7.452, 9.16, 20.496], [7.61, 2.173, 22.64], [0.931, 7.551, 20.035], [6.199, 0.428, 22.152], [10.501, 4.475, 15.482], [4.932, 2.075, 20.142], [10.202, 3.924, 23.732], [7.158, 4.291, 18.294], [9.054, 9.177, 24.162], [0.885, 3.771, 20.005], [7.33, 7.414, 18.345], [8.721, 3.923, 22.353], [10.437, 1.88, 19.532], [7.61, 5.674, 22.64], [3.797, 9.178, 24.156], [9.056, 5.677, 24.162], [2.361, 2.179, 22.619], [9.438, 6.279, 16.367], [6.105, 7.502, 19.984], [3.42, 4.944, 11.958], [4.451, 5.364, 16.217], [7.613, 9.175, 22.635], [2.491, 0.421, 18.519], [4.674, 4.159, 18.73], [6.24, 2.173, 24.112], [6.194, 3.923, 22.154], [2.36, 5.68, 22.621], [3.476, 7.43, 22.338], [9.599, 4.444, 19.586], [8.724, 7.425, 22.348], [10.2, 7.426, 23.732], [6.147, 3.836, 20.064], [6.944, 5.684, 20.538], [6.196, 7.419, 22.153], [9.055, 2.173, 24.165], [10.202, 0.426, 23.73], [6.241, 5.672, 24.112], [3.529, 8.99, 18.546], [0.944, 3.928, 22.14], [6.14, 0.405, 20.019], [10.283, 9.425, 19.933], [2.066, 3.688, 18.414], [0.997, 2.179, 24.097], [3.557, 2.265, 18.613], [6.887, 2.15, 16.896], [4.943, 3.927, 23.734], [6.239, 9.176, 24.103], [5.696, 3.932, 16.768], [1.788, 5.688, 20.383], [3.478, 0.427, 22.336], [7.437, 2.231, 20.386], [4.943, 7.426, 23.734], [4.208, 2.576, 16.751], [1.858, 7.72, 18.279], [1.143, 0.417, 20.034], [3.474, 3.932, 22.338], [0.996, 5.677, 24.098], [8.775, 8.906, 18.697], [0.949, 0.433, 22.14], [4.944, 0.426, 23.732], [3.793, 8.722, 16.705], [2.241, 2.175, 20.551], [8.727, 0.426, 22.345], [8.769, 5.601, 18.119], [3.798, 2.178, 24.148], [3.798, 5.68, 24.153], [3.537, 0.436, 15.168], [6.156, 7.675, 15.457], [5.115, 0.509, 18.134], [9.052, 3.977, 14.231], [3.294, 5.124, 13.996], [9.711, 9.236, 17.09], [8.689, 2.417, 18.364], [1.579, 5.779, 15.92], [3.001, 2.65, 13.778], [10.944, 7.811, 15.995], [2.029, 3.593, 11.228], [6.285, -0.229, 15.805], [10.136, 8.045, 14.004], [3.008, 5.704, 17.785], [4.98, 9.3, 20.047], [7.539, 0.169, 18.344], [0.294, 9.794, 11.828], [6.893, 10.38, 12.048], [1.11, 4.295, 13.596]]}, "run_times": ["melt and quench of 2 cells with the learned potential PET-MAD, 64 runs (163 atoms): 2,218 to 5,334 s each on 4 vCPUs (AMD EPYC, Intel Xeon).", "r²SCAN relaxation in VASP, 128 runs (163 atoms): 1,166 to 4,806 s each on 16 vCPUs (AMD EPYC, Intel Xeon).", "HSE06 single point in VASP, 4 runs (163 atoms): 1,309 to 2,585 s each on 16 vCPUs (AMD EPYC, Intel Xeon)."]}